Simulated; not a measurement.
{"formula": "Mg3WO6", "space_group": "Pa-3", "property": "Bader charges", "method": {"name": "r²SCAN, with Bader's analysis of the density", "program": "our DFT code", "known_error": "In our tests on over 100 crystals, our DFT code's and VASP's mean charges of an element differed by 0.01 e in the median, and by about 0.3 e at most, in perchlorates, where our DFT code's match a calculation with all the electrons."}, "notes": ["Sites are numbered by element in the order of the structure's list, and are given only where an element's atoms differ by 0.05 e or more.", "A Bader charge is not an oxidation state: in a salt it's usually smaller, and in an alloy it also counts how the atoms share the space.", "Our own script averages the atoms' charges, and gives any maximum of the density on a bond between two like atoms of a non-metal or metalloid to those atoms.", "The values leave out spin–orbit coupling.", "The remaining notes are on the crystal's structure and ground state.", "In a wide-gap oxide of Ti, V, Nb, Ta, Mo or W, the gap in r²SCAN is typically 0 to 15% below the measured edge of absorption, by our tests.", "With spin–orbit coupling a gap in r²SCAN is usually too narrow, so it needn't be nearer the real one than the gap without."], "caution": "The crystal's structure or ground state is in some doubt; see the notes after the results.", "structure": {"cell": {"a": 9.819}, "sites": [["Mg", "24d", 0.0939, 0.2477, 0.3692], ["W", "8c", 0.379, 0.379, 0.379], ["O", "24d", 0.0435, 0.192, 0.5633], ["O", "24d", 0.0912, 0.7086, 0.6948]], "relaxed_in": "r²SCAN", "starting_structure": "a calculated one from the Materials Project"}, "values": {"mean_charges_e": {"Mg": 1.76, "W": 3.17, "O": -1.41}, "charges_of_unlike_sites_e": {"O1": -1.3, "O2": -1.51}, "mean_basin_volumes_Å3": {"Mg": 5.0, "W": 8.7, "O": 15.4}}, "ground_state": {"method": "r²SCAN", "program": "our DFT code", "energy_above_hull_meV_per_atom": 73, "magnetic_order": "none"}, "notes_on_the_results": {"notes": ["The remaining notes are on the crystal's structure and ground state.", "Another structure of this formula, one from Alexandria in space group R-3, lies 40 meV per atom below the crystal.", "The ground state's band edges weren't searched for again with spin–orbit coupling, so its gap with that may be too wide."]}, "run_times": {"this_property": ["Our DFT code, r²SCAN single point with Bader charges (80 atoms, 54 k-points): 49 s on 16 vCPUs (Intel Xeon)."]}}